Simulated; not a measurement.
{"formula": "GdTaO4", "space_group": "C2/c", "property": "dielectric response", "method": {"name": "PBEsol perturbation theory, at 0 K, in its magnetic order", "program": "dft", "known_error": "In our tests of PBEsol on magnetic insulators, nearly all with a U, the electronic permittivity was typically 17% above the measured one (17 crystals, whose mean errors ran from 5 to 40%), and the static one typically 15% off, mostly too high, and at worst by about 43% (19, many measured at room temperature)."}, "notes": ["The indices and the reflectance, at normal incidence, hold well below the gap and above the vibrations, and the polarisability is by Clausius and Mossotti's relation. A single permittivity is a mean over directions, and the single index and the reflectance follow from the mean electronic permittivity. The principal indices are listed lowest first, and the birefringence is their spread.", "Tensors have x along a and y in the plane of a and b, and a Born tensor is that of the atom at its site's listed position, with a row for each direction of the field. An element's sites are numbered in the structure's order.", "The listed frequencies are harmonic, at Γ and transverse, with each degenerate set given once. Stability away from Γ wasn't calculated.", "The values leave out spin–orbit coupling.", "The remaining notes are on the crystal's structure and ground state.", "In a wide-gap oxide of Ti, V, Nb, Ta, Mo or W, the gap in r²SCAN is typically 0 to 15% below the measured edge of absorption, by our tests.", "r²SCAN can choose the wrong magnetic order, or give one to a crystal that really has none."], "values": {"static_permittivity": 20.4, "electronic_permittivity": 4.91, "ionic_permittivity": 15.5, "refractive_index": 2.22, "principal_refractive_indices": [2.167, 2.18, 2.3], "birefringence": 0.133, "reflectance_below_the_gap": 0.143, "electronic_polarisability_Å3_per_formula_unit": 10.1, "static_permittivity_tensor": [[26.6, 0, -7.3], [0, 14.7, 0], [-7.3, 0, 20.0]], "electronic_permittivity_tensor": [[5.11, 0, -0.27], [0, 4.75, 0], [-0.27, 0, 4.88]], "born_charges_e": [{"site": "Gd", "mean": 4.34, "tensor": [[4.6, 0, 0.11], [0, 4.05, 0], [0.47, 0, 4.36]]}, {"site": "Ta", "mean": 5.66, "tensor": [[5.99, 0, -0.97], [0, 5.49, 0], [-1.4, 0, 5.51]]}, {"site": "O1", "mean": -2.51, "tensor": [[-3.34, 0.98, 0.36], [0.94, -2.64, -0.65], [0.4, -0.6, -1.54]]}, {"site": "O2", "mean": -2.49, "tensor": [[-1.95, 0.2, 0.07], [0.17, -2.14, -0.48], [0.06, -0.57, -3.39]]}], "infrared_active_frequencies_cm-1": [134, 155, 164, 172, 190, 250, 282, 327, 379, 414, 525, 528, 622, 641, 779], "permittivity_that_each_adds": [0.38, 0.25, 2.44, 6.47, 0.03, 1.25, 0.64, 0.9, 0.35, 0.61, 0.04, 1.1, 0.35, 0.66, 0.05], "other_optical_frequencies_cm-1": [105, 106, 125, 166, 176, 191, 230, 308, 309, 335, 353, 405, 430, 464, 637, 640, 677, 797], "highest_polar_longitudinal_frequency_cm-1": 810}, "structure": {"cell": {"a": 7.052, "b": 11.092, "c": 5.087, "beta": 130.34}, "sites": [["Gd", "4e", 0, 0.1317, 0.25], ["Ta", "4e", 0, 0.6006, 0.25], ["O", "8f", 0.1547, 0.2917, 0.6607], ["O", "8f", 0.2394, 0.4685, 0.2075]], "relaxed_in": "r²SCAN", "starting_structure": "a calculated one from the Materials Project"}, "ground_state": {"method": "r²SCAN", "program": "dft", "energy_above_hull_meV_per_atom": 0, "magnetic_order": "antiferromagnetic"}, "notes_on_the_results": {"notes": ["Perturbation theory here doesn't take r²SCAN with spin, so the crystal was relaxed again in PBEsol. These results are for that crystal, and the structure that is given is the one from which it began. The new cell is 1.7% smaller, and its gap on the k-mesh is 3.61 eV.", "Of the 15.5 that the ions add to the mean permittivity, 6.47 comes from the vibration at 172 cm⁻¹ (kinetic energy 85% O and 15% Gd), 2.44 from that at 164 cm⁻¹ (47% Gd, 34% O and 18% Ta) and 1.25 from that at 250 cm⁻¹ (93% O). The lowest vibration that adds 0.1 or more is at 134 cm⁻¹ (57% Gd and 40% Ta), and adds 0.38. The polar vibrations' mean frequency, weighted by what each adds and taken over inverse squares, is 199 cm⁻¹.", "The lowest optical vibration's kinetic energy is 62% Gd and 35% Ta, and the highest one's 98% O.", "The structure's symmetry forbids piezoelectricity."]}, "run_times": {"this_property": ["PBEsol single point (12 atoms, 60 k-points, spin-polarised): 18 s on 4 vCPUs (AMD EPYC).", "PBEsol single point (12 atoms, 288 k-points, spin-polarised): 13 s on 16 vCPUs (AMD EPYC).", "PBEsol relaxation (12 atoms, 60 k-points, spin-polarised, 9 steps): 2.2 min on 4 vCPUs (AMD EPYC).", "PBEsol single point with band energies, 2 runs (12 atoms, 288 k-points, spin-polarised): 16 s (bands at 25 k-points) and 17 s (bands at 111 k-points) on 16 vCPUs (AMD EPYC).", "PBEsol DFPT Γ-point phonons, permittivity and Born charges with their ground state (12 atoms, 60 k-points, 72-point k-mesh for the field's response in a reduced basis, spin-polarised): 3.1 min on 16 vCPUs (AMD EPYC).", "Together these used 72 vCPU-minutes."]}}